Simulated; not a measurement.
{"formula": "Na2Ti3O7", "space_group": "P2_1/m", "property": "relaxed structure and ground state", "method": {"name": "MS2", "program": "VASP 6.6.1", "in_general": "The crystal is relaxed with density functional theory in VASP, a plane-wave PAW code, using MS2, a meta-GGA functional, with spin. DFT starts from a learned potential's guess (PET-MAD or PET-OMat) where that lies near the starting structure, and from the starting structure too where the guess goes far. A few collinear magnetic orders are tried wherever a moment survives, and the relaxation keeps the starting symmetry unless such an order lowers it. All this is at 0 K, for perfectly ordered crystals, without zero-point energy, spin–orbit coupling, a Hubbard U or long-range dispersion forces. VASP gives the energies, forces and stresses, and our own optimiser moves the atoms and the cell, with the stress corrected for the finite cutoff. In our tests, runs on one structure settled in states up to 0.17 eV per atom apart, and volumes were up to 8% too small."}, "structure": {"cell": {"a": 8.54, "b": 3.788, "c": 9.126, "beta": 101.61}, "sites": [["Na", "2e", -0.0027, 0.25, 0.1594], ["Na", "2e", 0.1798, 0.25, 0.5809], ["Ti", "2e", 0.5317, 0.25, 0.2801], ["Ti", "2e", 0.6466, 0.25, 0.9844], ["Ti", "2e", 0.7498, 0.25, 0.6773], ["O", "2e", 0.3034, 0.25, 0.3168], ["O", "2e", 0.4152, 0.25, 0.0438], ["O", "2e", 0.5155, 0.25, 0.7539], ["O", "2e", 0.6499, 0.25, 0.463], ["O", "2e", 0.7188, 0.25, 0.1872], ["O", "2e", 0.8259, 0.25, 0.9085], ["O", "2e", 0.9451, 0.25, 0.6528]], "relaxed_in": "MS2", "starting_structure": "a measured one from the Crystallography Open Database", "before_relaxation": {"space_group": "P2_1/m", "cell": {"a": 8.571, "b": 3.804, "c": 9.135, "beta": 101.57}, "sites": [["Na", "2e", 0.008, 0.25, 0.154], ["Na", "2e", 0.182, 0.25, 0.595], ["Ti", "2e", 0.5278, 0.25, 0.2806], ["Ti", "2e", 0.642, 0.25, 0.9811], ["Ti", "2e", 0.7467, 0.25, 0.673], ["O", "2e", 0.291, 0.25, 0.313], ["O", "2e", 0.405, 0.25, 0.031], ["O", "2e", 0.497, 0.25, 0.745], ["O", "2e", 0.64, 0.25, 0.473], ["O", "2e", 0.721, 0.25, 0.195], ["O", "2e", 0.814, 0.25, 0.885], ["O", "2e", 0.938, 0.25, 0.645]]}}, "values": {"volume_Å3_per_atom": 12.05, "density_g_per_cm3": 3.46, "formation_energy_eV_per_atom": -2.878, "band_gap_eV": 3.52, "least_direct_gap_eV": 3.53, "magnetic_order": "none"}, "measured": ["Measured at an unlisted temperature: a = 8.571 Å, b = 3.804 Å, c = 9.135 Å and β = 101.57° (Andersson and Wadsley, Acta Crystallographica 14, 1245, 1961; COD 2310331). The relaxed volume is 0.9% smaller. In the measured cell, the relaxed fractional coordinates put every atom within 0.22 Å of its measured place. One Ti atom's 5 nearest O in the measured crystal lie at a mean of 1.87 Å, and in the relaxed one the same atoms lie at a mean of 1.94 Å. Either the calculation or the measurement may be at fault, since published coordinates are often much less sure than the cell."], "notes_on_the_results": {"notes": ["Relaxed Na₂Ti₃O₇: space group P2_1/m, 24 atoms in the primitive cell, 12.05 Å³ per atom, 3.46 g/cm³", "Neighbours: Na1 has 7 O at 2.44 to 2.72 Å. Na2 has 8 O (3 at 2.23 to 2.47 and 5 at 2.82 to 2.89 Å) [1 more O at 2.98 Å]. Ti1 and Ti2 have 6 O at 1.77 to 2.19 Å [TiO₆ octahedron, uneven bonds, angles 78 to 104°]. Ti3 has 6 O (1 at 1.73 and 5 at 1.95 to 2.25 Å) [TiO₆ octahedron, uneven bonds, angles 76 to 104°]. O1 has 3 Ti (2 at 1.95 and 1 at 2.04 Å) and 2 Na at 2.72 and 2.82 Å. O2 and O3 have 4 Ti at 1.95 to 2.25 Å. O4 has 2 Ti at 1.77 and 1.97 Å (171° apart) and 2 Na at 2.47 Å. O5 has 2 Ti at 1.83 and 1.95 Å (108° apart) and 3 Na (1 at 2.44 and 2 at 2.84 Å). O6 has 2 Ti at 1.80 and 2.08 Å (106° apart) and 3 Na (1 at 2.46 and 2 at 2.57 Å). O7 has 1 Ti at 1.73 Å and 5 Na (1 at 2.23, 2 at 2.53 and 2 at 2.89 Å). The shortest Na–Ti distance is 3.03 Å, Ti–Ti 3.05 Å and Na–Na 3.48 Å.", "DFT ends in this structure both from the starting structure and from a learned potential's guess.", "Formation energy: −2.878 eV per atom, from bcc Na (space group Im-3m), hcp Ti (space group P6_3/mmc) and O₂ molecules.", "Magnetism: no moments survive from a start with parallel spins.", "Band gap (MS2): 3.52 eV, indirect, from Γ to the zone-boundary point k = (0, 0, 0.5). The least direct gap is 3.53 eV, at Γ. Here k is in the reciprocal axes of the conventional cell."]}, "run_times": {"this_calculation": ["The learned potential PET-MAD, first guess at the structure, which DFT may not use (24 atoms): 17 s on 4 vCPUs (Intel Xeon).", "VASP, MS2 single point, 2 runs (24 atoms, 16 k-points, spin-polarised, light settings): 6.8 min each on 4 vCPUs (AMD EPYC).", "VASP, MS2 single point (24 atoms, 72 k-points): 3.7 min on 16 vCPUs (AMD EPYC).", "The learned potential PET-OMat, finite-difference Hessian to precondition DFT's relaxation, 2 runs (24 atoms): 14 s each on 4 vCPUs (AMD EPYC).", "VASP, MS2 relaxation, 2 runs (24 atoms): 5.0 min (16 k-points, 3 steps) and 13 min (12 k-points, 9 steps) on 16 vCPUs.", "VASP, MS2 single point with band energies (24 atoms, 36 k-points, bands at 145 k-points): 24 min on 16 vCPUs (AMD EPYC).", "Together these used 13 vCPU-hours."]}}